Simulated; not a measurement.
{"formula": "La4AuGaO", "space_group": "Cmcm", "property": "Bader charges", "method": {"name": "r²SCAN, with Bader's analysis of the density", "program": "our DFT code", "known_error": "In our tests on over 100 crystals, our DFT code's and VASP's mean charges of an element differed by 0.01 e in the median, and by about 0.3 e at most, in perchlorates, where our DFT code's match a calculation with all the electrons."}, "notes": ["A Bader charge is not an oxidation state: in a salt it's usually smaller, and in an alloy it also counts how the atoms share the space.", "Our own script averages the atoms' charges, and gives any maximum of the density on a bond between two like atoms of a non-metal or metalloid to those atoms.", "Electrons between the atoms, as in an electride, count as an atom's unless the density has a maximum there.", "The values leave out spin–orbit coupling."], "values": {"mean_charges_e": {"La": 1.35, "Au": -2.06, "Ga": -1.89, "O": -1.45}, "mean_basin_volumes_Å3": {"La": 25.4, "Au": 39.4, "Ga": 37.6, "O": 13.4}}, "structure": {"cell": {"a": 7.077, "b": 15.329, "c": 7.072}, "sites": [["La", "4c", 0, 0.065, 0.25], ["La", "4c", 0, 0.4322, 0.25], ["La", "8d", 0.25, 0.25, 0], ["Au", "4c", 0, 0.8798, 0.25], ["Ga", "4c", 0, 0.6266, 0.25], ["O", "4c", 0, 0.2536, 0.25]], "relaxed_in": "r²SCAN", "starting_structure": "a calculated one from the Alexandria database"}, "ground_state": {"method": "r²SCAN", "program": "our DFT code", "energy_above_hull_meV_per_atom": 49, "magnetic_order": "none"}, "run_times": {"this_property": ["Our DFT code, r²SCAN single point with Bader charges (14 atoms, 256 k-points): 24 s on 16 vCPUs (AMD EPYC)."]}}